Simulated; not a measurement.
{"formula": "Nb4FeGe3", "space_group": "I4/mcm", "property": "relaxed structure and formation energy", "method": {"name": "r²SCAN", "program": "dft", "known_error": "On magnetic metals in our tests, it missed measured formation enthalpies by 0.08 eV per atom and volumes by 2% on average. Its competing phases and elements may have used any of our builds. Put on one zero, their energies agreed within 0.13 meV per atom in nine of ten, but about one magnetic run in fifty ended in another state."}, "notes": ["A learned potential took the relaxation's first steps, and DFT finished it. No distortion of lower symmetry was looked for, except any that an order of spins or orbitals brings, so the crystal may be unstable against one.", "The hull is built from a list of measured and predicted phases of these elements, in the same method. Most of those were relaxed by a learned potential and then loosely by DFT, which in a few left the potential's cell as it was.", "In our tests the cohesive energies of 22 transition metals missed by 0.4 eV per atom on average, and a compound carries its elements' errors in proportion.", "The states at the Fermi level are averaged over about 0.1 eV.", "A label such as Ge1 counts that element's sites, in the structure's order.", "The formation energy is relative to bcc Nb, ferromagnetic bcc Fe and diamond Ge.", "Our list of phases has no other structure of this formula, so none was compared.", "r²SCAN puts the magnetic metals Cr, Fe and Co too low in energy beside many of their compounds, so one that has been made can seem unstable, most of all where that element is among its competing phases. In our tests, the formation energies of CoSb, Co₂P, Zr₂Co, HfCo₂, FeGe, FeSi and Cr₃Si lay about 0.1 to 0.2 eV per atom above measured ones, but those of Pt's alloys with Cr or Fe (CrPt₃, FePt, FePt₃ and Fe₃Pt) lay about as far below.", "r²SCAN can give a metal moments that are too large, or that the real one lacks, and can choose the wrong order."], "caution": "Some of these results are doubtful; see the notes after them.", "values": {"formation_energy_eV_per_atom": -0.456, "energy_above_hull_meV_per_atom": 17, "cohesive_energy_eV_per_atom": 5.71, "band_gap_eV": 0.0, "states_at_fermi_level_per_eV_per_atom": 0.45, "unenhanced_sommerfeld_coefficient_mJ_per_K2_per_mol_of_atoms": 1.05, "density_g_per_cm3": 8.44, "volume_Å3_per_atom": 15.87, "magnetic_order": "ferromagnetic", "kind_of_order_is_decided_in_this_method": false, "net_moment_μB_per_formula_unit": 2.78, "dimensions_of_bonding": 3, "is_polar": false, "nearest_neighbours_Å": {"Fe–Fe": 2.49, "Ge–Ge": 2.49, "Fe–Ge": 2.54, "Nb–Ge": 2.68}, "neighbours": {"Nb": "6 Ge at 2.68 to 2.88 Å, 7 Nb at 2.82 to 3.36 Å and 2 Fe at 3.19 Å", "Fe": "2 Fe at 2.49 Å, 4 Ge at 2.54 Å and 8 Nb at 3.19 Å", "Ge1": "2 Ge at 2.49 Å and 8 Nb at 2.68 Å", "Ge2": "2 Fe at 2.54 Å and 8 Nb (2 at 2.70, 2 at 2.73 and 4 at 2.88 Å)"}, "lowest_mixture_of_other_formulas": [{"formula": "Nb5Ge3", "space_group": "I4/mcm", "share_of_atoms": 0.571, "formation_energy_eV_per_atom": -0.555, "structure_is_from": "Alexandria"}, {"formula": "NbFeGe", "space_group": "P4/nmm", "share_of_atoms": 0.375, "formation_energy_eV_per_atom": -0.368, "structure_is_from": "our own calculations"}, {"formula": "NbGe2", "space_group": "P6_222", "share_of_atoms": 0.054, "formation_energy_eV_per_atom": -0.329, "structure_is_from": "the Materials Project"}], "energy_above_that_mixture_meV_per_atom": 17}, "structure": {"cell": {"a": 10.1, "c": 4.979}, "sites": [["Nb", "16k", 0.0819, 0.2204, 0], ["Fe", "4b", 0, 0.5, 0.25], ["Ge", "4a", 0, 0, 0.25], ["Ge", "8h", 0.1554, 0.6554, 0]], "relaxed_in": "r²SCAN", "before_relaxation": {"source": "a calculated one from the Alexandria database", "space_group": "I4/mcm", "cell": {"a": 10.127, "c": 5.019}, "sites": [["Nb", "16k", 0.0824, 0.2207, 0], ["Fe", "4b", 0, 0.5, 0.25], ["Ge", "4a", 0, 0, 0.25], ["Ge", "8h", 0.1538, 0.6538, 0]]}}, "notes_on_the_results": {"notes": ["The magnetic order is undecided, since the lowest states are too close to rank with confidence."]}, "run_times": {"relaxation_and_ground_state": ["The learned potential PET-OMat, first guess at the structure, which DFT may not use (16 atoms): 13 s on 4 vCPUs (AMD EPYC).", "r²SCAN single point, 4 runs (16 atoms): from 14 s (160 k-points, light settings) to 35 s (160 k-points, spin-polarised, light settings) on 4 vCPUs (AMD EPYC), summing to 88 s.", "r²SCAN single point, 9 runs (spin-polarised): from 10 s (16 atoms, 192 k-points, light settings) to 63 s (64 atoms, 40 k-points, light settings) on 16 vCPUs (AMD EPYC), summing to 4.8 min.", "r²SCAN relaxation, 4 runs (spin-polarised): from 20 s (16 atoms, 160 k-points, 6 steps) to 67 s (32 atoms, 72 k-points, 6 steps) on 16 vCPUs (AMD EPYC), summing to 3.3 min.", "r²SCAN single point with band energies (16 atoms, 360 k-points, bands at 129 k-points, spin-polarised): 38 s on 16 vCPUs (AMD EPYC).", "Together these used 2.4 vCPU-hours."]}}